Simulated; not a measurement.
{"material": "amorphous ZnSnO₃", "defect": "Hf in place of Sn", "method": "These results are calculated by density functional theory, in the hybrid HSE06 unless a key names another functional. The film is modelled by 6 periodic cells, with no surface, which were chosen from 8 for a low energy and a wide gap. First the learned potential PET-MAD-S 1.6 quenched them from the melt at about 60 K/ps, with springs to keep hot anions from pairing. r²SCAN then aged each by keeping whichever of over 100 local disturbances lowered it, and r²SCAN+rVV10 relaxed it to zero stress. Plain r²SCAN then relaxed its atoms once more. Each site is a random Sn atom of a cell. The film only relaxes about the defect, and isn't melted or annealed with it, so an impurity that was there during growth may be bonded otherwise. Our plane-wave PAW DFT code relaxed each charge at fixed volume and spin, first in r²SCAN (500 eV) from distorted starts and from the neighbouring charges' structures, and then in HSE06 (450 eV) from the best of those, at the k-point (¼, ¼, ¼), with Γ too for the band edges. Spin–orbit coupling and zero-point motion are left out. Charged cells have Kumagai and Oba's correction, and vertical levels that of Gake et al., both in our own code, with the film's dielectric constants from perturbation theory in r²SCAN, at Γ in one to three of its cells.", "known_error": "In our tests, mostly on vacancies, H and main-group guests in oxides and nitrides, a site's thermodynamic level in HSE06 moved by 0.05 eV in VASP at the same structures (root mean square), by 0.2 in a cell four times as large, and by 0.2 with 60% more starts, which moved a mean of six sites by 0.1. Most hardly moved, and a few by 1 eV or more. Those starts moved HSE06's vertical levels by 0.4 eV, and formation energies in both HSE06 and r²SCAN by 0.2, apart from two sites in Si₃N₄. Where we compared them, HSE06's gaps of such cells lay from about 1.5 eV under measured ones (SiO₂ and AlN) to about 1 over (Nb₂O₅), so whether a level near an edge is in a real film's gap isn't settled.", "check_against_measurements": "In HSE06, eleven vertical levels in amorphous oxides were 0.9 eV from measured absorption, photoemission and detrapping energies (root mean square), which misses our bar of 0.6, though an absorption also has the attraction that these leave out. The error in a change was 1.2 eV, against 2.1 for predicting none. HSE06's thermodynamic levels in two silicate glasses failed against redox potentials in melts: under 80% of pairs were in order, and changes were worse than predicting none. A melt compensates each charge and these cells don't, and the errors follow the defect's charge, by about 1 eV for each unit.", "definitions": "A level is the Fermi level at which two relaxed charges are equal in energy, whatever barrier lies between them. A vertical level keeps the atoms of its first charge, and has no attraction between electron and hole. Each method's edges are its own highest filled and lowest empty levels of the same cell with nothing added. They can be tail states, and they and the film's own traps can lie on the miscoordinated atoms that a fast quench leaves. U is the level at which a charge gains an electron less that at which it loses one. It is given only at sites where every carrier is on or beside the defect, and the spin on the Hf changes in both steps with no bond between anions made or broken, so its mean needn't be the difference of the mean levels. A carrier counts as spread if under about half of it lies in a sphere of 15 atoms' volume. So small a cell can't hold a shallow, hydrogen-like state. A state with no unpaired electron is spin-restricted. Each method has its own state of each charge, which is the lowest that it found, except that one with a spread carrier has to be 0.7 eV lower to count, and one with a carrier trapped elsewhere 0.5 eV. Charges that weren't tried can be lower, as the film itself can trap further carriers. A bond is any contact within 0.45 Å of the covalent radii's sum that no third atom bridges at over 80°. Formation energies have the Fermi level at the method's own valence edge, and exchange atoms with hcp Hf and grey Sn. They leave out what the glass itself gained, where undoing the defect shows a gain. If the Hf held all the change, its formal valence would be the charge plus 4. An atom's spin or share is that in its Voronoi cell.", "charges_tried": ["+1", "0", "−1"], "site": "6 of 6", "place_angstrom": [8.15, 3.34, 5.93], "bonds_of_the_Sn_that_was_there_in_r2scan": "O at 1.99, O at 2.00, O at 2.02, O at 2.10, O at 2.10 Å", "the_host_cells_atoms_by_number_of_bonds_in_r2scan": {"O": {"3": 43, "4": 20}, "Sn": {"5": 6, "6": 15}, "Zn": {"4": 16, "5": 5}}, "structure_before_relaxing_made_from_the_r2scan_host": {"lattice_angstrom": [[10.931, -0.06, -0.038], [-0.057, 10.764, -0.009], [-0.039, -0.009, 11.216]], "positions_angstrom": {"O1": [8.85, 0.82, 0.41], "O2": [0.03, 9.98, 2.48], "O3": [3.78, 0.92, 6.0], "O4": [9.13, 6.54, 5.35], "O5": [6.94, 2.47, 2.72], "O6": [0.09, 7.4, 3.5], "O7": [7.5, 9.18, 10.05], "O8": [3.66, 3.14, 4.32], "O9": [6.67, 7.82, 4.94], "O10": [1.49, 5.23, 7.82], "O11": [2.49, 6.38, 4.69], "O12": [9.9, 8.09, 0.79], "O13": [5.19, 1.1, 9.05], "O14": [1.04, 8.43, 9.97], "O15": [1.39, 2.72, 6.97], "O16": [0.16, 9.62, 6.33], "O17": [8.4, 1.33, 8.66], "O18": [10.15, 7.43, 7.9], "O19": [6.67, 2.05, 6.4], "O20": [10.23, 5.59, 9.91], "O21": [7.55, 6.45, 10.49], "O22": [5.57, 5.61, 3.37], "O23": [9.93, 2.51, 2.31], "O24": [7.69, 4.59, 1.11], "O25": [5.06, 8.12, 0.39], "O26": [9.46, 3.15, 10.82], "O27": [7.79, 9.44, 2.19], "O28": [5.07, 5.14, 11.92], "O29": [5.25, 8.93, 8.5], "O30": [4.6, 8.67, 2.99], "O31": [5.09, 5.97, 9.47], "O32": [0.3, 4.28, 4.61], "O33": [3.5, 3.14, 10.13], "O34": [3.05, 5.8, 2.16], "O35": [7.09, 6.81, 7.83], "O36": [1.99, 7.91, 7.73], "O37": [4.65, 6.7, 6.61], "O38": [9.16, 1.73, 5.3], "O39": [0.8, 2.66, 9.71], "O40": [2.32, 9.14, 4.65], "O41": [3.38, 0.27, -0.01], "O42": [0.52, 0.4, 0.07], "O43": [6.07, 10.71, 4.37], "O44": [2.33, 0.14, 8.51], "O45": [4.39, 9.18, 6.18], "O46": [8.46, 4.35, 4.12], "O47": [1.25, 1.35, 3.98], "O48": [6.56, 2.66, 10.96], "O49": [4.16, 3.8, 7.36], "O50": [7.84, 9.45, 6.82], "O51": [10.45, 5.29, 1.55], "O52": [6.58, 4.74, 5.91], "O53": [3.79, 0.43, 2.8], "O54": [4.28, 2.77, 1.44], "O55": [10.21, 10.38, 8.95], "O56": [8.44, 6.71, 2.8], "O57": [9.21, 9.49, 4.53], "O58": [6.89, 4.1, 8.69], "O59": [9.34, 4.28, 7.21], "O60": [1.84, 5.34, 10.55], "O61": [5.78, 0.16, 0.94], "O62": [2.3, 8.64, 1.45], "O63": [1.64, 3.3, 1.23], "Sn64": [4.01, 10.29, 4.56], "Sn65": [5.57, 5.25, 7.63], "Sn66": [2.43, 3.54, 8.43], "Sn67": [6.09, 7.77, 9.91], "Sn68": [9.93, 1.39, 9.9], "Sn69": [8.26, 2.65, 1.21], "Sn70": [9.49, 8.31, 6.16], "Sn71": [0.61, 9.2, 0.56], "Sn72": [0.19, 4.24, 11.27], "Sn73": [0.83, 6.62, 9.08], "Sn74": [0.87, 9.58, 8.2], "Sn75": [7.26, 6.0, 4.41], "Sn76": [6.1, 8.25, 6.81], "Sn77": [6.52, 4.71, 10.6], "Sn78": [9.45, 8.53, 2.76], "Sn79": [2.96, 7.67, 6.04], "Sn80": [4.05, 9.67, 1.27], "Sn81": [3.22, 4.43, 0.62], "Sn82": [4.84, 1.62, 10.95], "Sn83": [10.13, 5.52, 3.56], "Zn84": [8.95, 6.29, 0.67], "Zn85": [6.49, 8.99, 3.42], "Zn86": [2.28, 2.12, 5.45], "Zn87": [10.54, 2.41, 4.13], "Zn88": [4.13, 10.63, 7.94], "Zn89": [0.66, 10.25, 4.46], "Zn90": [6.7, 2.13, 8.45], "Zn91": [7.51, 10.12, 0.45], "Zn92": [8.22, 10.15, 8.62], "Zn93": [5.88, 4.02, 2.28], "Zn94": [1.99, 7.36, 3.0], "Zn95": [-0.34, 0.94, 1.79], "Zn96": [8.82, 5.83, 8.37], "Zn97": [3.6, 5.01, 3.98], "Zn98": [4.89, 2.59, 5.84], "Zn99": [4.8, 6.81, 1.9], "Zn100": [5.79, 1.03, 2.75], "Zn101": [7.88, 0.27, 5.33], "Zn102": [1.96, 1.11, 10.2], "Zn103": [0.22, 4.29, 6.56], "Zn104": [2.72, 2.17, 2.69], "Hf105": [8.15, 3.34, 5.93]}}, "gap_in_hse06_ev": 2.66, "gap_in_r2scan_ev": 1.42, "levels": [{"charges": "+1/0", "above_valence_edge_in_hse06_ev": 0.62, "below_conduction_edge_in_hse06_ev": 2.05, "above_valence_edge_in_r2scan_ev": 0.0, "notes_on_hse06": ["Here the spin changes on the atoms beside the Hf, and hardly on the Hf itself."]}, {"charges": "0/−1", "above_valence_edge_in_hse06_ev": null, "below_conduction_edge_in_hse06_ev": null, "notes_on_hse06": ["Here there is no value, as a carrier is spread over the cell at charge −1."]}], "vertical_levels": [{"from_charge": "+1", "to_charge": "0", "above_valence_edge_in_hse06_ev": 2.1, "below_conduction_edge_in_hse06_ev": 0.56}], "gained_by_the_glass_itself_in_hse06_ev": 0.02, "states_in_hse06": [{"charge": "+1", "unpaired_electrons": 1, "carriers": "on or beside the defect", "lowest_of_the_charges_tried_at_fermi_levels": "below 0.62 eV", "formation_energy_in_r2scan_ev": -5.6, "correction_included_in_hse06_ev": 0.25, "bonds_of_the_added_Hf": "O at 1.94, O at 2.02, O at 2.03, O at 2.17, O at 2.18, O at 2.25 Å", "atoms_with_most_spin": [{"atom": "O19", "spin": 0.77, "from_the_added_atom_angstrom": 2.3, "bonds": "Zn at 1.96, Hf at 2.25 Å"}, {"atom": "O38", "spin": 0.15, "from_the_added_atom_angstrom": 2.0, "bonds": "Zn at 1.92, Zn at 1.95, Hf at 2.02 Å"}], "other_minima": [{"uncorrected_energy_over_this_in_hse06_ev": 0.1, "unpaired_electrons": 1}], "unpaired_electrons_tried_in_either_method": [1], "starts": {"HSE06": 3, "r²SCAN": 16}, "largest_force_ev_per_angstrom": 0.012, "relaxed_positions_of_atoms_that_moved_over_0.15_angstrom": {"O1": [8.6, 0.99, -0.1], "O2": [0.07, 10.17, 2.48], "O3": [3.66, 0.92, 5.86], "O5": [6.96, 2.35, 2.53], "O6": [0.04, 7.64, 3.46], "O10": [1.67, 5.27, 7.97], "O12": [9.81, 8.37, 0.76], "O14": [1.02, 8.59, 9.96], "O15": [1.41, 2.87, 6.86], "O16": [0.23, 9.66, 6.13], "O17": [8.64, 1.97, 8.46], "O18": [9.98, 7.98, 7.92], "O19": [6.51, 1.87, 6.63], "O20": [10.41, 5.87, 9.88], "O23": [9.81, 2.32, 2.34], "O26": [9.63, 3.28, 10.85], "O27": [7.72, 9.87, 2.2], "O30": [4.73, 8.53, 2.9], "O38": [8.71, 2.03, 5.56], "O39": [0.91, 2.59, 9.53], "O40": [2.47, 9.07, 4.55], "O42": [0.47, 0.56, 0.1], "O43": [6.15, 10.55, 4.44], "O46": [8.55, 4.62, 3.73], "O47": [1.51, 1.35, 3.71], "O48": [6.44, 2.67, 10.85], "O51": [10.33, 5.56, 1.61], "O52": [6.79, 4.68, 6.04], "O53": [4.05, 0.28, 2.78], "O55": [10.21, 10.59, 8.81], "O56": [8.14, 7.18, 2.78], "O57": [9.03, 9.66, 4.49], "O59": [9.55, 4.67, 7.35], "O60": [1.9, 5.56, 10.76], "O61": [5.75, 0.12, 0.78], "O63": [1.46, 3.43, 1.14], "Sn68": [10.05, 1.55, 9.83], "Sn70": [9.46, 8.46, 6.0], "Sn71": [0.6, 9.38, 0.6], "Sn72": [0.13, 4.6, 11.37], "Sn73": [1.19, 6.7, 9.25], "Sn74": [0.77, 9.58, 8.07], "Sn78": [9.41, 8.85, 2.69], "Sn83": [10.23, 5.75, 3.64], "Zn84": [8.63, 6.41, 0.97], "Zn85": [6.61, 8.74, 3.38], "Zn86": [2.16, 2.19, 5.32], "Zn87": [9.59, 2.92, 4.11], "Zn88": [4.1, 10.47, 8.07], "Zn89": [0.89, 10.28, 4.31], "Zn90": [6.85, 1.75, 9.04], "Zn92": [8.7, 9.4, 8.72], "Zn95": [0.48, 1.48, 1.99], "Zn96": [8.95, 6.19, 8.52], "Zn100": [6.35, 0.6, 2.67], "Zn101": [7.82, 0.3, 5.47], "Zn102": [1.94, 1.0, 10.1], "Zn103": [0.36, 4.5, 6.53], "Zn104": [3.2, 2.04, 2.9], "Hf105": [8.19, 3.33, 7.01]}}, {"charge": "0", "unpaired_electrons": 0, "lowest_of_the_charges_tried_at_fermi_levels": "above 0.62 eV", "formation_energy_in_r2scan_ev": -5.6, "bonds_of_the_added_Hf": "O at 1.98, O at 1.98, O at 2.04, O at 2.15, O at 2.20, O at 2.31 Å", "other_minima": [{"uncorrected_energy_over_this_in_hse06_ev": 0.13, "unpaired_electrons": 0}], "unpaired_electrons_tried_in_either_method": [0], "starts": {"HSE06": 2, "r²SCAN": 7}, "largest_force_ev_per_angstrom": 0.047, "relaxed_positions_of_atoms_that_moved_over_0.15_angstrom": {"O1": [8.67, 0.96, -0.03], "O2": [0.07, 10.18, 2.48], "O3": [3.65, 0.9, 5.88], "O5": [6.98, 2.34, 2.53], "O6": [0.07, 7.64, 3.44], "O8": [3.79, 3.2, 4.43], "O9": [6.72, 7.71, 5.06], "O10": [1.66, 5.28, 7.97], "O12": [9.82, 8.37, 0.75], "O13": [5.03, 0.98, 9.17], "O14": [1.01, 8.58, 9.96], "O15": [1.41, 2.87, 6.87], "O16": [0.2, 9.68, 6.12], "O17": [8.6, 1.96, 8.46], "O18": [9.96, 8.0, 7.9], "O19": [6.54, 1.89, 6.7], "O20": [10.39, 5.86, 9.86], "O26": [9.6, 3.29, 10.82], "O27": [7.7, 9.82, 2.18], "O29": [5.15, 8.79, 8.55], "O30": [4.75, 8.55, 2.93], "O38": [8.97, 1.99, 5.55], "O39": [0.9, 2.59, 9.54], "O40": [2.46, 9.07, 4.58], "O41": [3.26, 0.28, 0.1], "O42": [0.48, 0.56, 0.09], "O43": [6.14, 10.57, 4.46], "O44": [2.27, 0.04, 8.42], "O46": [8.58, 4.58, 3.78], "O47": [1.49, 1.38, 3.72], "O48": [6.44, 2.65, 10.83], "O51": [10.33, 5.56, 1.59], "O52": [6.8, 4.66, 6.04], "O53": [4.01, 0.28, 2.8], "O55": [10.19, 10.59, 8.82], "O56": [8.21, 7.13, 2.8], "O57": [8.99, 9.64, 4.46], "O59": [9.54, 4.63, 7.32], "O60": [1.9, 5.57, 10.76], "O63": [1.47, 3.44, 1.14], "Sn68": [10.01, 1.57, 9.81], "Sn70": [9.42, 8.5, 5.98], "Sn71": [0.61, 9.38, 0.6], "Sn72": [0.13, 4.58, 11.36], "Sn73": [1.18, 6.7, 9.25], "Sn74": [0.73, 9.57, 8.06], "Sn78": [9.42, 8.85, 2.68], "Sn82": [4.72, 1.62, 11.04], "Sn83": [10.21, 5.77, 3.62], "Zn84": [8.63, 6.39, 0.96], "Zn85": [6.64, 8.78, 3.45], "Zn86": [2.19, 2.2, 5.34], "Zn87": [9.75, 2.9, 4.1], "Zn88": [4.07, 10.45, 8.07], "Zn89": [0.88, 10.3, 4.32], "Zn90": [6.65, 1.84, 8.77], "Zn91": [7.52, 10.18, 0.31], "Zn92": [8.67, 9.41, 8.72], "Zn95": [0.5, 1.47, 1.96], "Zn96": [8.96, 6.14, 8.44], "Zn98": [4.86, 2.47, 5.98], "Zn100": [6.4, 0.59, 2.68], "Zn101": [7.66, 0.5, 5.65], "Zn102": [1.94, 0.99, 10.09], "Zn103": [0.34, 4.49, 6.52], "Zn104": [3.2, 2.05, 2.92], "Hf105": [8.21, 3.22, 6.91]}}, {"charge": "−1", "unpaired_electrons": 1, "carriers": "some spread over the cell", "bonds_of_the_added_Hf": "O at 1.98, O at 1.99, O at 2.04, O at 2.15, O at 2.19, O at 2.31 Å", "atoms_with_most_spin": [{"atom": "Sn73", "spin": 0.08, "from_the_added_atom_angstrom": 5.7, "bonds": "O at 2.00, O at 2.00, O at 2.03, O at 2.04, O at 2.14 Å"}], "other_minima": [{"uncorrected_energy_over_this_in_hse06_ev": 0.16, "unpaired_electrons": 1}], "unpaired_electrons_tried_in_either_method": [1], "starts": {"HSE06": 5, "r²SCAN": 9}, "largest_force_ev_per_angstrom": 0.025, "relaxed_positions_of_atoms_that_moved_over_0.15_angstrom": {"O1": [8.65, 0.94, -0.02], "O2": [0.07, 10.18, 2.48], "O3": [3.64, 0.9, 5.87], "O5": [6.97, 2.32, 2.55], "O6": [0.07, 7.62, 3.43], "O8": [3.79, 3.2, 4.43], "O9": [6.73, 7.7, 5.06], "O10": [1.67, 5.28, 7.93], "O12": [9.82, 8.36, 0.75], "O13": [5.06, 0.94, 9.18], "O14": [1.01, 8.61, 9.96], "O15": [1.39, 2.85, 6.87], "O16": [0.19, 9.69, 6.13], "O17": [8.59, 1.95, 8.45], "O18": [9.94, 7.98, 7.89], "O19": [6.54, 1.88, 6.7], "O20": [10.4, 5.84, 9.85], "O23": [9.85, 2.35, 2.31], "O26": [9.56, 3.28, 10.83], "O27": [7.7, 9.79, 2.18], "O29": [5.13, 8.76, 8.55], "O30": [4.75, 8.53, 2.92], "O38": [8.97, 1.97, 5.55], "O40": [2.46, 9.08, 4.56], "O41": [3.26, 0.27, 0.1], "O42": [0.47, 0.58, 0.08], "O43": [6.14, 10.56, 4.46], "O46": [8.59, 4.56, 3.78], "O47": [1.49, 1.38, 3.72], "O48": [6.44, 2.63, 10.83], "O51": [10.35, 5.52, 1.57], "O52": [6.8, 4.65, 6.03], "O53": [4.02, 0.27, 2.79], "O55": [10.18, 10.58, 8.81], "O56": [8.22, 7.1, 2.79], "O57": [8.99, 9.63, 4.45], "O59": [9.53, 4.62, 7.3], "O60": [1.91, 5.52, 10.75], "O61": [5.75, 0.09, 0.81], "O63": [1.46, 3.39, 1.15], "Sn68": [9.99, 1.55, 9.82], "Sn70": [9.43, 8.49, 5.98], "Sn71": [0.6, 9.4, 0.59], "Sn72": [0.14, 4.53, 11.31], "Sn73": [1.19, 6.7, 9.26], "Sn74": [0.75, 9.59, 8.07], "Sn78": [9.42, 8.83, 2.68], "Sn83": [10.22, 5.75, 3.6], "Zn84": [8.66, 6.38, 0.94], "Zn85": [6.63, 8.76, 3.45], "Zn86": [2.18, 2.19, 5.34], "Zn87": [9.76, 2.88, 4.11], "Zn88": [4.05, 10.42, 8.11], "Zn89": [0.88, 10.3, 4.32], "Zn90": [6.65, 1.83, 8.76], "Zn92": [8.67, 9.38, 8.72], "Zn95": [0.52, 1.5, 1.95], "Zn96": [8.98, 6.14, 8.43], "Zn98": [4.86, 2.46, 5.98], "Zn100": [6.4, 0.57, 2.68], "Zn101": [7.65, 0.48, 5.65], "Zn103": [0.34, 4.5, 6.52], "Zn104": [3.21, 2.04, 2.93], "Hf105": [8.21, 3.21, 6.9]}}]}